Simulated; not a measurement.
{"formula": "Ba2CuTi2F14", "space_group": "C2/c", "property": "relaxed structure and formation energy", "method": {"name": "r²SCAN", "program": "dft", "known_error": "On oxides and halides in our tests, it missed measured formation enthalpies by 0.07 eV per atom and volumes by 1% on average. Its competing phases and elements may have used any of our builds. Put on one zero, their energies agreed within 0.13 meV per atom in nine of ten, but about one magnetic run in fifty ended in another state."}, "notes": ["The hull is built from a list of measured and predicted phases of these elements, in the same method. Most of those were relaxed by a learned potential and then loosely by DFT, which in a few left the potential's cell as it was.", "In our tests the cohesive energies of 22 transition metals missed by 0.4 eV per atom on average, and a compound carries its elements' errors in proportion.", "A label such as F1 counts that element's sites, in the structure's order.", "The formation energy is relative to bcc Ba, fcc Cu, ω-Ti (lower in r²SCAN than its usual form) and F₂ molecules.", "Our list of phases has no other structure of this formula, so none was compared.", "The relaxed crystal is itself among the listed phases, one from the Materials Project.", "r²SCAN can choose the wrong magnetic order, or give one to a crystal that really has none."], "caution": "Some of these results are doubtful; see the notes after them.", "structure": {"cell": {"a": 14.076, "b": 5.208, "c": 15.051, "beta": 92.45}, "sites": [["Ba", "8f", 0.1836, 0.4498, 0.1166], ["Cu", "4a", 0, 0, 0], ["Ti", "8f", 0.1189, 0.4868, 0.3706], ["F", "8f", -0.0041, 0.4464, 0.8395], ["F", "8f", 0.0693, 0.0592, 0.1031], ["F", "8f", 0.0772, 0.3215, 0.4771], ["F", "8f", 0.1372, 0.1983, 0.306], ["F", "8f", 0.1302, 0.2076, 0.941], ["F", "8f", 0.178, 0.3284, 0.7816], ["F", "8f", 0.2424, 0.4292, 0.4264]], "relaxed_in": "r²SCAN", "before_relaxation": {"source": "a calculated one from the Materials Project", "space_group": "C2/c", "cell": {"a": 14.407, "b": 5.381, "c": 15.313, "beta": 91.19}, "sites": [["Ba", "8f", 0.1775, 0.4283, 0.1235], ["Cu", "4a", 0, 0, 0], ["Ti", "8f", 0.1216, 0.4791, 0.3713], ["F", "8f", 0.0002, 0.4408, 0.8486], ["F", "8f", 0.0621, 0.0635, 0.1033], ["F", "8f", 0.0857, 0.295, 0.4758], ["F", "8f", 0.1258, 0.2205, 0.2938], ["F", "8f", 0.1424, 0.2449, 0.9493], ["F", "8f", 0.1739, 0.3167, 0.7834], ["F", "8f", 0.2461, 0.3891, 0.4116]]}}, "values": {"formation_energy_eV_per_atom": -3.579, "energy_above_hull_meV_per_atom": 55, "cohesive_energy_eV_per_atom": 5.14, "band_gap_eV": 1.96, "gap_is_direct": true, "least_direct_gap_eV": 1.96, "density_g_per_cm3": 4.22, "volume_Å3_per_atom": 14.51, "magnetic_order": "ferromagnetic", "kind_of_order_is_decided_in_this_method": false, "net_moment_μB_per_formula_unit": 1.0, "dimensions_of_bonding": 3, "is_polar": false, "nearest_neighbours_Å": {"Ti–F": 1.81, "Cu–F": 1.82, "Ba–F": 2.6}, "neighbours": {"Ba": "12 F at 2.60 to 3.23 Å [1 more F at 3.56 Å]", "Cu": "6 F (2 at 1.82, 2 at 2.03 and 2 at 2.34 Å) [CuF₆ octahedron, uneven bonds, angles 81 to 99°]", "Ti": "6 F at 1.81 to 1.93 Å [TiF₆ octahedron, angles 81 to 100°]", "F1": "1 Ti at 1.81 Å and 1 Ba at 2.69 Å", "F2": "1 Cu at 1.82 Å and 1 Ba at 2.60 Å", "F3": "1 Ti at 1.93 Å, 1 Cu at 2.03 Å (Ti–F–Cu 134°) and 1 Ba at 2.79 Å", "F4": "1 Ti at 1.81 Å and 2 Ba at 3.02 and 3.23 Å", "F5": "1 Ti at 1.91 Å, 1 Cu at 2.34 Å (Ti–F–Cu 123°) and 2 Ba at 2.91 and 3.00 Å", "F6": "1 Ti at 1.87 Å and 2 Ba at 2.74 and 2.83 Å", "F7": "1 Ti at 1.92 Å and 3 Ba (1 at 2.79, 1 at 2.99 and 1 at 3.08 Å)"}, "shortest_distances_of_other_pairs_Å": {"Cu–Ti": 3.65, "Ba–Ti": 3.68, "Ba–Cu": 3.85}, "lowest_mixture_of_other_formulas": [{"formula": "BaTiF6", "space_group": "R-3m", "share_of_atoms": 0.842, "formation_energy_eV_per_atom": -3.973, "structure_is_from": "the Materials Project"}, {"formula": "CuF2", "space_group": "P2_1/c", "share_of_atoms": 0.158, "formation_energy_eV_per_atom": -1.833, "structure_is_from": "the Materials Project"}], "energy_above_that_mixture_meV_per_atom": 55}, "notes_on_the_results": {"notes": ["DFT reaches this structure both by itself and after a learned potential has taken the relaxation's first steps. No distortion of lower symmetry was looked for, except any that an order of spins or orbitals brings, so the crystal may be unstable against one.", "The lowest orders that were compared lie within 1 meV per magnetic atom of each other, so in this method the crystal would order only below about 10 K, if at all, unless other pairs of spins couple more strongly.", "Through its 12 F, Ba shares faces with 1 Ba and 2 Ti, edges with 3 Ba, 1 Cu and 2 Ti, and corners with 2 Ba, 2 Cu and 1 Ti. Through its 6 F, Cu shares edges with 2 Ba, and corners with 4 Ba and 4 Ti. Through its 6 F, Ti shares faces with 2 Ba, edges with 2 Ba, and corners with 1 Ba and 2 Cu.", "The magnetic order is undecided, since the lowest states are too close to rank with confidence.", "The band gap is direct, at the zone-boundary point k = (0.5, 0.5, 0). Both edges of the gap belong to the minority spin. Here k is in the reciprocal axes of the conventional cell.", "Without a U, the gap in r²SCAN of a compound with moments on an open d shell can be several times too narrow."]}, "run_times": {"relaxation_and_ground_state": ["The learned potential PET-MAD, first guess at the structure, which DFT may not use (38 atoms): 20 s on 4 vCPUs (AMD EPYC).", "r²SCAN single point, 18 runs: from 10 s (38 atoms, 24 k-points, light settings) to 1.9 min (152 atoms, 10 k-points, spin-polarised, light settings) on 16 vCPUs (AMD EPYC), summing to 13 min.", "r²SCAN relaxation, 2 runs (38 atoms, spin-polarised): 32 s (12 k-points, 7 steps) and 34 s (24 k-points, 6 steps) on 16 vCPUs (AMD EPYC).", "r²SCAN single point with band energies, 2 runs (38 atoms, 80 k-points, spin-polarised): 54 s (bands at 12 k-points) and 59 s (bands at 36 k-points) on 16 vCPUs (AMD EPYC).", "Together these used 4.2 vCPU-hours."]}}